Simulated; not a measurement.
{"formula": "Al2BiSb", "space_group": "I-42d", "property": "point defect", "of": {"defect": "Bi vacancy"}, "method": {"name": "r²SCAN+rVV10 supercell at one k-point, searched from several starting structures in PBEsol, corrected for its size, and set against HSE06's band edges", "program": "VASP 6.6.1, with our DFT code for the band edges and the permittivity, and pydefect 0.10.1 for the correction", "known_error": "Seven anion vacancies' levels were 0.6 eV from measured ones on average; formation energies were 0.5 eV off for Schottky and Frenkel pairs, nearly all in halides, and a like calculation of neutral oxygen vacancies was 0.8 eV off."}, "notes": ["Charges from +3 to −3 were calculated, in a supercell of 48 atoms whose images lie 11.7 Å apart. There, at one mean-value k-point, away from Γ, VASP relaxed 20 defect structures with PBEsol, and then, with r²SCAN+rVV10, the best at each charge that the defect held. A relaxation stops, often at its first step in the second functional, once it is predicted to gain under 4 meV more in the first or 8 meV in the second, and that gain is counted. One that runs out of steps may have up to 50 meV left. The size correction (after Kumagai and Oba) uses a static permittivity of 13.4.", "The remaining notes are on the crystal's structure and ground state.", "The ground state's two gaps alone don't show whether spin–orbit coupling has inverted the bands.", "Without spin–orbit coupling, the gap in r²SCAN+rVV10 of a compound of Pb, Bi or Po can be far wider than the real one, as it is in PbTe and Bi₂Te₃.", "With spin–orbit coupling a gap in r²SCAN+rVV10 is usually too narrow, unless the bands are inverted, so it needn't be nearer the real one than the gap without."], "caution": "Some of these results are doubtful; see the notes after them.", "structure": {"cell": {"a": 6.247, "c": 12.489}, "sites": [["Al", "8d", 0.2591, 0.25, 0.125], ["Bi", "4a", 0, 0, 0], ["Sb", "4b", 0, 0, 0.5]], "relaxed_in": "r²SCAN+rVV10", "starting_structure": "a calculated one from the Alexandria database"}, "values": {"host_band_gap_eV": 1.26, "stable_charges": [1, -1, -3], "further_charges_may_be_stable": true, "transition_levels": [{"charges": "+1/-1", "above_valence_band_eV": 0.47, "below_conduction_band_eV": 0.8}, {"charges": "-1/-3", "above_valence_band_eV": 0.74, "below_conduction_band_eV": 0.53}], "formation_energy_with_fermi_level_at_valence_band_top_eV": {"+3": 3.11, "+2": 3.02, "+1": 2.72, "0": 3.27, "-1": 3.66, "-2": 4.49, "-3": 5.13}, "formation_energy_with_fermi_level_in_mid_gap_eV": 3.02, "growth_for_these_energies": {"favours_the_defect": "most", "chemical_potentials_from_elements_at_0_K_eV": {"Bi": 0.0}, "in_equilibrium_with": ["the phases into which the crystal would decompose, in its place", "elemental Bi"]}, "capture_of_a_carrier": {"charge_before": -3, "captures": "hole", "zero_phonon_line_eV": 0.64, "relaxation_energy_eV": 0.05, "mean_phonon_energy_meV": null, "huang_rhys_factor": null, "classical_barrier_to_nonradiative_capture_eV": null, "emission_peak_if_radiative_eV": 0.59, "emission_width_at_300_K_eV": 0.12}}, "ground_state": {"method": "r²SCAN+rVV10", "program": "our DFT code", "energy_above_hull_meV_per_atom": 14, "magnetic_order": "none"}, "notes_on_the_results": {"notes": ["Aligned by the mean electrostatic potential, HSE06's valence-band top lies 0.19 eV below r²SCAN+rVV10's, and its conduction-band bottom 0.01 eV below r²SCAN+rVV10's, whose gap is 1.08 eV with the supercell's settings. These values leave out spin–orbit coupling, which narrows the ground state's gap by 0.39 eV. Unless it is said below, a deep level stays put while those edges move, so its depth changes by that edge's shift.", "The level (+1/−1) takes more than one electron at once, but there the charge 0 lies 0.08 eV higher, so near that a negative U isn't shown. The level (−1/−3) takes more than one electron at once, but there the charge −2 lies 0.10 eV higher, so near that a negative U isn't shown.", "At a charge of +1, its 4 nearest Al (at first 2.74 Å away) move by up to 0.5 Å outwards and 0.7 Å inwards. At a charge of −1, its 4 nearest Al (at first 2.74 Å away) move about 0.6 Å inwards. At a charge of −3, one Al atom nearby moves 2.9 Å, into the empty site, and then has 3 Al at 2.55 Å.", "At a charge of +3 it or the atoms near it can rearrange, but the best such structure that was found misses being stable by 0.38 eV where it comes nearest: its 4 nearest Al (at first 2.74 Å away) move about 0.55 Å outwards.", "These energies put the crystal 14 meV per atom above its competing phases of other formulas, which is within the functional's error, so it is taken as level with them, which narrows the chemical potentials' range or fixes them.", "At a charge of −3 the defect can capture a hole from the valence-band top, which frees 0.64 eV. The atoms then move, by 1.8 amu^½ Å in mass-weighted distance, and give 0.05 eV to phonons, so the emission peaks at 0.59 eV. They relax too little within the cell for the phonons' energy to be told from noise, but by a classical estimate the band is 0.12 eV wide at half its height at 300 K. As it came, that energy is 28 meV, for a Huang–Rhys factor of 1.9, which is only for information. The two states' parabolas cross 1.6 eV up, which is the classical barrier to capture without light. Any error in HSE06's gap passes into these energies. This capture is at the level (−2/−3), 0.64 eV above the valence-band top and 0.62 eV below the conduction-band bottom. That isn't among the levels above, since the state at a charge of −2 misses being stable by 0.10 eV where it comes nearest. In that state, with one unpaired electron and 34% of the atoms' spin on one Sb and two Bi, one Al atom nearby moves 2.9 Å, into the empty site, and then has 3 Al at 2.56 to 2.61 Å. With so little relaxation the barrier can't be told from noise either. In our tests in GaN, this method's emission peaks were 0.15 to 0.9 eV too low.", "The size correction reaches 1.7 eV, so the energy at a charge of −3 is less sure. At a charge of −3 it has in effect become Al on Bi's site beside a vacancy of Al. No barrier to that change was calculated, so a plain vacancy may persist, with other levels. Only the nearest neighbours are listed, so longer bonds may be left out."]}, "run_times": {"this_property": ["Our DFT code, r²SCAN single point, 2 runs (8 atoms): 5 s (36 k-points) and 8 s (147 k-points) on 4 vCPUs (AMD EPYC).", "Our DFT code, r²SCAN single point with band energies, 2 runs (8 atoms, 36 k-points): 6 s (bands at 14 k-points) and 10 s (bands at 49 k-points) on 4 vCPUs (AMD EPYC).", "Our DFT code, HSE06 single point with band energies (8 atoms, 75 k-points, bands at 3 k-points): 60 s on 16 vCPUs (AMD EPYC).", "Our DFT code, r²SCAN single point with band energies (8 atoms, 75 k-points, bands at 4 k-points): 6 s on 4 vCPUs (AMD EPYC).", "Our DFT code, r²SCAN DFPT Γ-point phonons, permittivity and Born charges with their ground state (8 atoms, 5×5×5 k-mesh, 9×9×9 k-mesh for the density and further k-points of its own for the field's response): 75 s on 16 vCPUs (AMD EPYC).", "pydefect, finite-size charge corrections, 25 runs: 2 to 3 s each on 4 vCPUs, summing to 61 s.", "Its runs, timed or not, include those on the perfect crystal, and any on an element, but not those behind its hull of competing phases."]}}